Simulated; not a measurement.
{"formula": "Ca3MnO4", "space_group": "Cmmm", "property": "magnetocrystalline anisotropy and orbital moments", "method": {"name": "r²SCAN with spin–orbit coupling, in the projected form, by second variation", "program": "dft", "known_error": "On insulators with first-row d³ or high-spin d⁵ ions in our tests, it missed the measured anisotropy by up to 0.35 meV per magnetic atom. On eight of those in the DFT code, second variation missed by up to 0.13 meV, which was half of that crystal's measured value, and gave the wrong sign for one with a tiny anisotropy. r²SCAN has no unique form for spins that can tilt. On 60 random magnets with small cells, in the DFT code but with older PAW data and coarser k-meshes, the spin–orbit part in its multicollinear form, which we trust less, differed from the projected form's by a median of 21%, and had the other sign for 6. In the projected form, second variation came within 10% of self-consistent runs for 56 of the 58 of those that had both."}, "notes": ["The anisotropy is for 0 K, and includes the dipolar energy. We haven't tested the orbital moments against measurements.", "An element's sites are numbered as they come in the structure.", "The remaining notes are on the crystal's structure and ground state.", "In our tests on oxides of divalent Mn or Ni, the gap in r²SCAN with a U was mostly too narrow, by up to 1.8 eV.", "r²SCAN+U can choose the wrong magnetic order, or give one to a crystal that really has none."], "caution": "Some of these results are doubtful; see the notes after them.", "values": {"anisotropy_constant_MJ_per_m3": 0.013, "anisotropy_energy_meV_per_magnetic_atom": 0.0084, "easy_axis": "b", "hard_axis": "c", "direction_is_clear_of_the_known_error": false, "orbital_moments_μB": {"spins along b": {"Mn": 0.002}, "spins along a": {"Mn": 0.003}}}, "structure": {"cell": {"a": 6.644, "b": 9.408, "c": 3.335}, "sites": [["Ca", "2a", 0, 0, 0], ["Ca", "4f", 0.25, 0.25, 0.5], ["Mn", "2b", 0.5, 0, 0], ["O", "4h", 0.2573, 0, 0.5], ["O", "4i", 0, 0.2533, 0]], "relaxed_in": "r²SCAN+U (U = 1.7 eV on Mn)", "starting_structure": "a calculated one from the Alexandria database"}, "ground_state": {"method": "r²SCAN+U", "program": "dft", "energy_above_hull_meV_per_atom": 23, "magnetic_order": "antiferromagnetic"}, "notes_on_the_results": {"notes": ["In the calculated order, spins are opposed in all of the Mn–Mn pairs at 3.33 Å. The real crystal's pattern can be another.", "Spin–orbit coupling is added to the collinear state by second variation. In r²SCAN the spin moments within atomic spheres are Mn ±4.32, O2 ±0.04 μB. This calculation leaves out the U, so its moments and gap differ from the ground state's. Without spin–orbit coupling, and on a rough k-mesh, the gap is about 2.8 eV.", "The easiest direction comes out as b. Spins along a cost 0.0084 meV per magnetic atom more, and along c, the hardest, 0.0956. The barrier between the first two is K = 0.0129 MJ/m³, to within about 0.0001 from the k-points and their smearing. K is less than semilocal functionals usually miss by in an insulator, so which direction is easier isn't settled.", "In meV per magnetic atom, the energy along a less that along b is made of +0.0026 from spin–orbit coupling in second variation and +0.0058 from the dipolar fields between the atoms (without a sample's shape). Half the change in each element's spin–orbit energy is Ca +0.0003, Mn +0.0040, O −0.0017. That splits what two elements cause together equally between them, and would add up to the first part if second order were exact.", "Orbital moments are means over a site's atoms, projected on orthogonalised (Löwdin) atomic orbitals, in second variation, and positive where parallel to the atom's spin.", "The dipolar part is summed over the spin density of the run without spin–orbit coupling. It leaves out each atom's field on itself, taking an atom to be all the points that lie nearest to it. With touching spheres as the atoms, it would be +0.0055 meV per magnetic atom, in place of +0.0058.", "In its projected form, r²SCAN sees the spin density only along the direction that is being tested, so a tilt of the spins away from that direction has no exchange field.", "The finest k-mesh has 384 points, with a smearing of 0.05 eV. The directions are compared by their free energies at that smearing. The PAW data and the cutoff, of 594 eV, are the defaults of the DFT code."]}, "run_times": {"this_property": ["r²SCAN single point (16 atoms, 48 k-points, spin-polarised): 8 s on 4 vCPUs (Intel Xeon).", "NumPy and SciPy, dipolar sum over the spin density: 6 s on 4 vCPUs (Intel Xeon).", "r²SCAN single point with force-theorem magnetic anisotropy, continued from the converged state (16 atoms, 48 k-points, 384-point k-mesh for the non-self-consistent bands, spin-polarised): 2.0 min on 4 vCPUs (Intel Xeon).", "Together these used 9.1 vCPU-minutes."]}}